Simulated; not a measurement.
{"formula": "ZnHfN2", "space_group": "I4_1/amd", "property": "Seebeck coefficient against doping and temperature", "of": {"carriers": "holes"}, "method": {"name": "Boltzmann equation at a constant relaxation time, on r²SCAN's bands with spin–orbit coupling", "program": "The DFT code and BoltzTraP2 26.3.1", "known_error": "In our only tests with gaps over 1 eV in r²SCAN, on three oxides and TiCoSb, whose gaps reach 2.2 eV, it fell short of all 14 measured coefficients, typically by a third."}, "notes": ["BoltzTraP2 interpolated the bands from 180 k-points that symmetry leaves distinct, and misses further points near the edges by about 1 meV.", "Each mass is that of one parabolic band with as many holes and the same conductivity or Seebeck coefficient.", "The values without an axis are for grains of all orientations side by side.", "While one sign of carrier conducts, the coefficient depends on how the relaxation time changes with energy, and not on its length. The second set of values has scattering in proportion to the density of states, which in doped crystals missed measurements by more, nearly always falling short, and sometimes had the wrong sign.", "The highest power factor is sought among the dopings of 10¹⁷ to 10²¹ per cm³ that give the coefficient the carriers' own sign, and leave the Fermi level within 0.5 eV of the gap.", "Doping only moves the Fermi level in the static crystal's bands, which is crude at 10²¹ per cm³. Phonon drag and polarons are left out, and whether the crystal can be so doped or so heated isn't calculated.", "The remaining notes are on the crystal's structure and ground state.", "The gap in r²SCAN is typically 20 to 30% too narrow, by our tests."], "structure": {"origin_choice": 2, "cell": {"a": 4.351, "c": 9.585}, "sites": [["Zn", "4a", 0, 0.75, 0.125], ["Hf", "4b", 0, 0.25, 0.375], ["N", "8e", 0, 0.25, 0.1445]], "relaxed_in": "r²SCAN", "starting_structure": "a calculated one from the Alexandria database"}, "values": {"net_doping_per_cm3": [1e+18, 1e+19, 1e+20, 1e+21], "seebeck_coefficient_microvolt_per_K": {"300 K": [564, 367, 181, 53], "600 K": [656, 458, 264, 95], "900 K": [704, 506, 310, 127]}, "seebeck_coefficient_with_scattering_by_density_of_states_microvolt_per_K": {"300 K": [512, 316, 136, 44], "600 K": [607, 409, 219, 80], "900 K": [663, 467, 273, 109]}, "seebeck_coefficient_by_axis_microvolt_per_K": {"a": {"300 K": [567, 370, 184, 55], "600 K": [660, 462, 268, 98], "900 K": [709, 511, 315, 130]}, "c": {"300 K": [549, 352, 162, 8], "600 K": [614, 416, 219, 34], "900 K": [647, 450, 252, 62]}}, "conductivity_over_relaxation_time_1e18_per_ohm_m_s": {"300 K": [0.047, 0.47, 4.6, 42], "600 K": [0.045, 0.45, 4.4, 42], "900 K": [0.043, 0.43, 4.3, 41]}, "conductivity_over_relaxation_time_by_axis_1e18_per_ohm_m_s": {"a": {"300 K": [0.062, 0.62, 6.2, 60], "600 K": [0.061, 0.61, 6.1, 59], "900 K": [0.06, 0.6, 6.0, 58]}, "c": {"300 K": [0.017, 0.17, 1.6, 7.4], "600 K": [0.013, 0.13, 1.2, 6.5], "900 K": [0.0099, 0.098, 0.94, 5.7]}}, "undoped_seebeck_coefficient_microvolt_per_K": {"900 K": -177}, "undoped_seebeck_coefficient_with_scattering_by_density_of_states_microvolt_per_K": {"900 K": -666}, "undoped_seebeck_coefficient_by_axis_microvolt_per_K": {"a": {"900 K": -93}, "c": {"900 K": -611}}, "undoped_conductivity_over_relaxation_time_1e18_per_ohm_m_s": {"900 K": 0.0012}, "undoped_conductivity_over_relaxation_time_by_axis_1e18_per_ohm_m_s": {"a": {"900 K": 0.0015}, "c": {"900 K": 0.00058}}, "undoped_carriers_of_each_sign_per_cm3": {"900 K": 1.1e+16}, "fermi_level_below_the_valence_band_top_eV": {"300 K": [-0.1, -0.04, 0.03, 0.19], "600 K": [-0.27, -0.15, -0.02, 0.18], "900 K": [-0.45, -0.27, -0.08, 0.17]}, "conductivity_mass_in_electron_masses": {"300 K": [0.6, 0.6, 0.61, 0.67], "600 K": [0.63, 0.63, 0.63, 0.68], "900 K": [0.65, 0.65, 0.66, 0.69]}, "seebeck_mass_in_electron_masses": {"300 K": [1.7, 1.7, 1.8, 1.8], "600 K": [1.8, 1.8, 1.8, 1.7], "900 K": [1.7, 1.7, 1.7, 1.6]}, "highest_power_factor_over_relaxation_time_1e10_W_per_m_K2_s": {"300 K": 16, "600 K": 43, "900 K": 68}, "doping_at_that_power_factor_per_cm3": {"300 K": 2e+20, "600 K": 5e+20, "900 K": 7e+20}, "seebeck_coefficient_at_that_power_factor_microvolt_per_K": {"300 K": 126, "600 K": 146, "900 K": 158}, "gap_of_these_bands_eV": 1.48}, "ground_state": {"method": "r²SCAN", "program": "dft", "energy_above_hull_meV_per_atom": 64, "magnetic_order": "none"}, "notes_on_the_results": {"notes": ["The bands have a gap of 1.48 eV, against a gap of 1.47 eV without spin–orbit coupling.", "Within 0.3 eV of their top, the valence bands have maxima at the zone-boundary point k = (0.5, 0.5, 0) (2 valleys, shared by 2 bands). Here k is in the reciprocal axes of the conventional cell. Valleys with a barrier of under 15 meV between them count as one.", "The undoped values hang on the gap, and the coefficient above all on the assumption that electrons and holes have the same relaxation time. At 900 K they hold only for a perfect crystal, since a real one's defects can outnumber so few carriers. At 300 and 600 K the gap is too wide for the sums to give them.", "The remaining notes are on the crystal's structure and ground state.", "The crystal lies 64 meV per atom above another structure of this formula, one from the Materials Project in space group P3m1."]}, "run_times": {"this_property": ["r²SCAN+SOC single point with band energies, 3 runs (8 atoms, 128 k-points): from 7 s (bands at 48 k-points) to 13 s (bands at 94 k-points) on 16 vCPUs (AMD EPYC), summing to 29 s.", "r²SCAN+SOC single point with band energies (8 atoms, 128 k-points, bands at 3 k-points): 12 s on 4 vCPUs (AMD EPYC).", "BoltzTraP2, band interpolation and Boltzmann transport (8 atoms, 9 bands, 180 irreducible k-points): 12 s on 4 vCPUs (Intel Xeon).", "BoltzTraP2, band interpolation and search for valleys (8 atoms, 9 bands, 180 irreducible k-points): 9 s on 4 vCPUs (Intel Xeon).", "Together these used 9.9 vCPU-minutes."]}}